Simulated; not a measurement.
{"formula": "Rb3Au3Sb2", "space_group": "R-3m", "property": "phonon spectrum", "method": {"name": "harmonic phonons by finite displacements in r²SCAN+rVV10", "program": "The DFT code for the forces and phonopy 4.13 for the interpolation, with our own scripts for the force constants and sums", "known_error": "In our tests of r²SCAN on insulators without moments, the highest optical frequency at Γ, without any longitudinal shift, was typically 1.3% from the measured one (91 crystals) and the entropy at 298 K 1.2% (62), with nine in ten within about 6 and 4%, but one soft polar mode was 30% too low."}, "notes": ["The force constants are from frozen waves at 4 distinct wavevectors, on a superlattice that is at least 12 Å across.", "The LO–TO splitting is from Born charges and ε∞ found by perturbation theory with r²SCAN.", "The optical frequencies at Γ are without the shift of the longitudinal modes.", "The sums over the modes are given whether or not the crystal survives to each temperature, and leave out anharmonicity and thermal expansion.", "An instability between the calculated wavevectors could be missed, as could a weak one to a uniform strain.", "The Debye temperature is that of a Debye spectrum with the same mean frequency, and can lie far from the usual one, which rests on the sound waves.", "The dispersion's lines are in the reciprocal axes of the conventional cell, and run from Γ up to the wave that doubles the primitive cell. A point with * is interpolated, which is least sure for the lowest branches, and can make a real mode imaginary. At ζ = 0 the longitudinal modes have their shift for that direction.", "Wavevectors q are in the reciprocal axes of the conventional cell.", "The values leave out spin–orbit coupling.", "The remaining notes are on the crystal's structure and ground state.", "The gap in r²SCAN+rVV10 is typically 20 to 30% too narrow, by our tests."], "structure": {"cell": {"a": 6.406, "c": 21.78}, "sites": [["Rb", "3a", 0, 0, 0], ["Rb", "6c", 0, 0, 0.4198], ["Au", "9d", 0.5, 0, 0.5], ["Sb", "6c", 0, 0, 0.255]], "relaxed_in": "r²SCAN+rVV10", "starting_structure": "a measured one from the Crystallography Open Database"}, "values": {"has_imaginary_modes": false, "highest_frequency_cm-1": 195, "optical_frequencies_at_gamma_cm-1": [30, 30, 31, 38, 50, 54, 54, 61, 61, 70, 70, 75, 86, 86, 99, 121, 121, 156, 156, 165, 189], "highest_longitudinal_frequency_at_gamma_cm-1": 195, "frequencies_at_zone_boundary_cm-1": {"q = (0, 1/2, 1)": [16, 23, 26, 32, 34, 38, 38, 39, 50, 52, 52, 54, 73, 76, 78, 79, 91, 100, 125, 133, 139, 155, 177, 184], "q = (1/2, 0, 1/2)": [18, 25, 26, 33, 39, 39, 39, 40, 46, 49, 53, 54, 70, 76, 78, 83, 86, 102, 124, 133, 140, 156, 178, 187], "q = (0, 0, 3/2)": [19, 19, 27, 30, 30, 42, 49, 49, 49, 50, 60, 60, 74, 74, 74, 86, 86, 99, 120, 120, 157, 157, 165, 194]}, "dispersion_cm-1": {"(ζ, 0, 0)": {"ζ = 0": [0, 0, 0, 30, 31, 31, 38, 50, 54, 57, 61, 62, 70, 70, 75, 86, 89, 99, 121, 121, 156, 162, 165, 189], "ζ = 3/8*": [18, 22, 26, 32, 33, 34, 40, 44, 48, 51, 53, 55, 72, 79, 79, 81, 85, 100, 124, 128, 144, 156, 177, 186], "ζ = 3/4*": [19, 22, 26, 30, 30, 36, 41, 48, 49, 51, 55, 56, 73, 76, 77, 85, 85, 101, 122, 125, 151, 157, 170, 190], "ζ = 9/8*": [14, 20, 26, 29, 29, 38, 46, 49, 50, 51, 58, 59, 72, 73, 76, 85, 86, 101, 121, 122, 156, 157, 166, 193], "ζ = 3/2": [16, 23, 26, 32, 34, 38, 38, 39, 50, 52, 52, 54, 73, 76, 78, 79, 91, 100, 125, 133, 139, 155, 177, 184]}, "(ζ, ζ, 0)": {"ζ = 0": [0, 0, 0, 30, 31, 31, 38, 50, 54, 57, 61, 62, 70, 70, 75, 86, 89, 99, 121, 121, 156, 162, 165, 189], "ζ = 1/6*": [14, 19, 25, 28, 33, 35, 36, 47, 52, 53, 54, 55, 72, 77, 81, 83, 84, 100, 123, 125, 149, 156, 175, 187], "ζ = 1/4*": [19, 24, 24, 28, 34, 38, 40, 43, 50, 51, 52, 53, 72, 77, 78, 83, 86, 101, 123, 131, 142, 155, 179, 185], "ζ = 1/3*": [21, 24, 24, 30, 32, 34, 44, 46, 48, 49, 52, 53, 72, 76, 76, 85, 88, 101, 122, 136, 137, 154, 182, 182], "ζ = 1/2": [16, 23, 26, 32, 34, 38, 38, 39, 50, 52, 52, 54, 73, 76, 78, 79, 91, 100, 125, 133, 139, 155, 177, 184]}, "(0, 0, ζ)": {"ζ = 0": [0, 0, 0, 30, 30, 32, 49, 50, 54, 54, 61, 61, 70, 70, 83, 86, 86, 99, 121, 121, 156, 156, 165, 195], "ζ = 3/8*": [7, 7, 15, 30, 30, 33, 49, 50, 53, 53, 60, 60, 71, 71, 79, 86, 86, 101, 121, 121, 156, 156, 165, 195], "ζ = 3/4*": [13, 13, 24, 30, 30, 37, 50, 51, 51, 51, 60, 60, 73, 73, 73, 86, 86, 103, 121, 121, 156, 156, 165, 194], "ζ = 9/8*": [17, 17, 27, 29, 29, 41, 49, 49, 50, 51, 60, 60, 72, 74, 74, 86, 86, 101, 120, 120, 157, 157, 165, 194], "ζ = 3/2": [19, 19, 27, 30, 30, 42, 49, 49, 49, 50, 60, 60, 74, 74, 74, 86, 86, 99, 120, 120, 157, 157, 165, 194]}}, "density_of_states": {"bin_width_cm-1": 10, "percent_of_modes": [0, 4, 12, 10, 10, 13, 0, 12, 8, 1, 3, 0, 7, 3, 2, 5, 1, 3, 4, 1]}, "mean_frequency_cm-1": 78, "mean_frequency_by_element_cm-1": {"Rb": 69, "Au": 60, "Sb": 118}, "debye_temperature_of_the_mean_frequency_K": 149, "widest_gap_cm-1": 17, "branch_groups": [{"branches": 12, "range_cm-1": [0, 62], "kinetic_energy_percent": {"Au": 59, "Rb": 29, "Sb": 12}}, {"branches": 5, "range_cm-1": [70, 91], "kinetic_energy_percent": {"Rb": 89}}, {"branches": 1, "range_cm-1": [99, 103], "kinetic_energy_percent": {"Rb": 94}}, {"branches": 6, "range_cm-1": [120, 195], "kinetic_energy_percent": {"Sb": 71, "Au": 26}}], "zero_point_energy_meV_per_atom": 14.5, "vibrational_free_energy_meV_per_atom": {"50 K": 11, "100 K": -1, "200 K": -40, "298 K": -91, "600 K": -293, "1000 K": -620}, "vibrational_entropy_J_per_K_mol_atoms": {"50 K": 15.4, "100 K": 29.0, "200 K": 45.1, "298 K": 54.8, "600 K": 72.1, "1000 K": 84.8}, "isochoric_heat_capacity_J_per_K_mol_atoms": {"50 K": 16.8, "100 K": 21.9, "200 K": 24.1, "298 K": 24.5, "600 K": 24.8, "1000 K": 24.9}, "isochoric_specific_heat_at_298_K_J_per_g_K": 0.18, "mean_on_site_force_constant_N_per_m": {"Rb": 27, "Au": 72, "Sb": 119}, "rms_displacement_along_one_axis_at_298_K_Å": {"Rb": 0.178, "Au": 0.191, "Sb": 0.147}, "rms_displacement_along_one_axis_at_0_K_Å": {"Rb": 0.058, "Au": 0.048, "Sb": 0.043}, "rms_displacement_by_axis_at_298_K_Å": {"Rb": {"c": 0.189, "perpendicular to c": 0.173}, "Au": {"c": 0.187, "perpendicular to c": 0.193}, "Sb": {"c": 0.129, "perpendicular to c": 0.155}}}, "ground_state": {"method": "r²SCAN+rVV10", "program": "dft", "energy_above_hull_meV_per_atom": 0, "magnetic_order": "none"}, "notes_on_the_results": {"notes": ["The zone's boundary is listed only where a wave doubles the cell. The softest mode there has 76% of its kinetic energy on Au and 17% on Sb, and moves the atoms mostly perpendicular to c. Au moves furthest."]}, "run_times": {"this_property": ["r²SCAN+rVV10 single point (8 atoms, 128 k-points): 14 s on 4 vCPUs (AMD EPYC).", "r²SCAN+rVV10 single point, 31 runs: from 10 s (8 atoms, 128 k-points) to 24 s (16 atoms, 64 k-points) on 16 vCPUs (AMD EPYC), summing to 9.2 min.", "r²SCAN DFPT permittivity and Born charges with their ground state (8 atoms, 108 k-points, 256-point k-mesh for the density and further k-points of its own for the field's response): 46 s on 16 vCPUs (AMD EPYC).", "phonopy, phonon spectrum and thermal properties from given force constants (8 atoms): 2 s on 4 vCPUs (Intel Xeon).", "phonopy, phonon density of states from given force constants (8 atoms): 2 s on 4 vCPUs (Intel Xeon).", "phonopy, phonon dispersion from given force constants (8 atoms): 1 s on 4 vCPUs (Intel Xeon).", "Together these used 2.7 vCPU-hours."]}}